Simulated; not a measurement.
{"formula": "HfZrAs2S2", "space_group": "Imm2", "property": "band gap", "method": {"name": "HSE06, without phonons or spin–orbit coupling, but for the values that name the coupling", "program": "dft", "known_error": "In our tests HSE06 closed several narrow gaps, of up to 0.3 eV, and an optical one of 0.75 eV. A zero can also be false where the real crystal has a lower symmetry."}, "notes": ["The calculation keeps the crystal's symmetry, so it could miss a gap that needs orbitals or charges to order, or atoms to pair."], "values": {"band_gap_eV": 0.0, "band_gap_with_spin_orbit_eV": 0.0}, "structure": {"cell": {"a": 3.628, "b": 5.097, "c": 12.418}, "sites": [["Hf", "2a", 0, 0, 0], ["Zr", "2a", 0, 0, 0.277], ["As", "4d", 0, 0.2364, 0.6382], ["S", "2b", 0, 0.5, 0.3532], ["S", "2b", 0, 0.5, 0.9275]], "relaxed_in": "r²SCAN", "starting_structure": "a calculated one from the Open Quantum Materials Database"}, "ground_state": {"method": "r²SCAN", "program": "dft", "energy_above_hull_meV_per_atom": 3, "band_gap_eV": 0.0, "band_gap_with_spin_orbit_eV": 0.0, "magnetic_order": "none"}, "notes_on_the_results": {"notes": ["The valence and conduction bands overlap, by at least 0.27 eV.", "When HSE06 is made self-consistent with spin–orbit coupling, any gap is still under 0.05 eV."]}, "run_times": {"this_property": ["HSE06 single point with band energies (6 atoms, 144 k-points, bands at 12 k-points): 22 s on 16 vCPUs (AMD EPYC).", "HSE06+SOC single point with band energies (6 atoms, 144 k-points, bands at 4 k-points): 3.1 min on 16 vCPUs (AMD EPYC).", "Together these used 56 vCPU-minutes."]}}